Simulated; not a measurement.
{"formula": "BaNiIrGa", "space_group": "R3m", "property": "Bader charges", "method": {"name": "r²SCAN, with Bader's analysis of the density", "program": "our DFT code", "known_error": "In our tests on over 100 crystals, our DFT code's and VASP's mean charges of an element differed by 0.01 e in the median, and by about 0.3 e at most, in perchlorates, where our DFT code's match a calculation with all the electrons."}, "notes": ["A Bader charge is not an oxidation state: in a salt it's usually smaller, and in an alloy it also counts how the atoms share the space.", "Our own script averages the atoms' charges, and gives any maximum of the density on a bond between two like atoms of a non-metal or metalloid to those atoms.", "Electrons between the atoms, as in an electride, count as an atom's unless the density has a maximum there.", "The values leave out spin–orbit coupling."], "caution": "The crystal's structure or ground state is in some doubt; see the notes after the results.", "structure": {"cell": {"a": 4.267, "c": 16.942}, "sites": [["Ba", "3a", 0, 0, 0], ["Ni", "3a", 0, 0, 0.1873], ["Ir", "3a", 0, 0, 0.499], ["Ga", "3a", 0, 0, 0.8106]], "relaxed_in": "r²SCAN", "starting_structure": "a calculated one from the Alexandria database"}, "values": {"mean_charges_e": {"Ba": 1.25, "Ni": -0.19, "Ir": -1.23, "Ga": 0.17}, "mean_basin_volumes_Å3": {"Ba": 28.5, "Ni": 16.1, "Ir": 27.6, "Ga": 16.8}}, "ground_state": {"method": "r²SCAN", "program": "our DFT code", "energy_above_hull_meV_per_atom": 66, "magnetic_order": "none"}, "notes_on_the_results": {"notes": ["The remaining notes are on the crystal's structure and ground state.", "Spin–orbit coupling takes the ground state's density of states at the Fermi level from 0.67 to 0.90 per eV per atom. So large a change may come from a sharp peak, and is then unreliable."]}, "run_times": {"this_property": ["Our DFT code, r²SCAN single point with Bader charges (4 atoms, 2,704 k-points): 45 s on 4 vCPUs (AMD EPYC)."]}}